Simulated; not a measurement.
{"formula": "C15H19AgBrN3O", "space_group": "P-1", "property": "Bader charges", "method": {"name": "r²SCAN+rVV10, with Bader's analysis of the density", "program": "our DFT code", "known_error": "In our tests on over 100 crystals, our DFT code's and VASP's mean charges of an element differed by 0.01 e in the median, and by about 0.3 e at most, in perchlorates, where our DFT code's match a calculation with all the electrons."}, "notes": ["Sites are numbered by element in the order of the structure's list, and are given only where an element's atoms differ by 0.05 e or more.", "A Bader charge is not an oxidation state: in a salt it's usually smaller, and in an alloy it also counts how the atoms share the space.", "Our own script averages the atoms' charges, and gives any maximum of the density on a bond between two like atoms of a non-metal or metalloid to those atoms.", "The remaining notes are on the crystal's structure and ground state.", "r²SCAN+rVV10 puts Cu's and Ag's filled d levels too high, so such a compound's gap is typically 0.6 to 1.1 eV too narrow, and can close."], "values": {"mean_charges_e": {"Ag": 0.41, "C": 0.23, "O": -1.22, "N": -1.0, "H": 0.05, "Br": -0.6}, "charges_of_unlike_sites_e": {"C1": -0.05, "C2": -0.04, "C3": -0.04, "C4": -0.06, "C5": 1.06, "C6": -0.05, "C7": -0.03, "C8": 0.32, "C9": -0.02, "C10": 0.35, "C11": 0.06, "C12": -0.02, "C13": 0.92, "C14": -0.03, "C15": 1.02, "N1": -0.76, "N2": -0.92, "N3": -1.33, "H1": 0.04, "H2": 0.05, "H3": 0.04, "H4": 0.04, "H5": 0.11, "H6": 0.02, "H7": 0.19, "H8": 0.08, "H9": 0.02, "H10": 0.07, "H11": 0.01, "H12": 0.01, "H13": 0.0, "H14": 0.05, "H15": 0.06, "H16": 0.13, "H17": 0.06, "H18": 0.03, "H19": 0.01}, "mean_basin_volumes_Å3": {"Ag": 25.7, "C": 9.6, "O": 17.0, "N": 11.9, "H": 6.4, "Br": 36.9}}, "structure": {"cell": {"a": 5.325, "b": 11.153, "c": 13.295, "alpha": 77.53, "beta": 88.83, "gamma": 86.91}, "sites": [["Ag", "2i", 0.1816, 0.3721, 0.4468], ["C", "2i", 0.0851, 0.7808, 0.8937], ["C", "2i", 0.1156, 0.6537, 0.9269], ["C", "2i", 0.2367, 0.8976, 0.1409], ["C", "2i", 0.2541, 0.8439, 0.8234], ["C", "2i", 0.2893, 0.9259, 0.5636], ["C", "2i", 0.2862, 0.665, 0.1914], ["C", "2i", 0.3187, 0.5903, 0.8914], ["C", "2i", 0.3275, 0.7528, 0.3768], ["C", "2i", 0.36, 0.2112, 0.8931], ["C", "2i", 0.3845, 0.1547, 0.3015], ["C", "2i", 0.4176, 0.7856, 0.1814], ["C", "2i", 0.4542, 0.7801, 0.7854], ["C", "2i", 0.4575, 0.2297, 0.4629], ["C", "2i", 0.4874, 0.6534, 0.8207], ["C", "2i", 0.4988, 0.8035, 0.286], ["O", "2i", 0.3188, 0.1399, 0.7028], ["N", "2i", 0.2082, 0.9011, 0.4789], ["N", "2i", 0.366, 0.8049, 0.4648], ["N", "2i", 0.4913, 0.8497, 0.6004], ["H", "2i", -0.0194, 0.605, 0.9805], ["H", "2i", 0.0724, 0.1698, 0.078], ["H", "2i", 0.0731, 0.9006, 0.1913], ["H", "2i", 0.1147, 0.6607, 0.2379], ["H", "2i", 0.1295, 0.7695, 0.3559], ["H", "2i", 0.1708, 0.8917, 0.0649], ["H", "2i", 0.2114, 0.999, 0.5982], ["H", "2i", 0.2023, 0.2034, 0.3049], ["H", "2i", 0.2195, 0.285, 0.8644], ["H", "2i", 0.2294, 0.9428, 0.7964], ["H", "2i", 0.2366, 0.6538, 0.1148], ["H", "2i", 0.27, 0.1237, 0.9053], ["H", "2i", 0.3356, 0.9827, 0.1326], ["H", "2i", 0.345, 0.4914, 0.9173], ["H", "2i", 0.3549, 0.0603, 0.2962], ["H", "2i", 0.3646, 0.6531, 0.3985], ["H", "2i", 0.3568, 0.3958, 0.2091], ["H", "2i", 0.4125, 0.5875, 0.2266], ["H", "2i", 0.4288, 0.2232, 0.9671], ["Br", "2i", 0.2019, 0.4952, 0.622]], "relaxed_in": "r²SCAN+rVV10", "starting_structure": "a measured one from the Crystallography Open Database"}, "ground_state": {"method": "r²SCAN+rVV10", "program": "our DFT code", "energy_above_hull_meV_per_atom": 200, "magnetic_order": "none"}, "run_times": {"this_property": ["Our DFT code, r²SCAN+rVV10 single point with Bader charges (80 atoms, 60 k-points): 24 s on 16 vCPUs (AMD EPYC)."]}}